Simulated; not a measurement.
{"formula": "MnPt8", "space_group": "I4/mmm", "property": "surface energy and work function", "of": {"face": "(3 0 1)", "termination": "MnPt8, with MnPt8 at 2.27 Å beneath it as cut"}, "method": {"name": "r²SCAN on a slab", "program": "dft", "known_error": "In our r²SCAN tests on four faces of Fe and Ni, work functions were 0.25 to 1.0 eV too low, and Fe's mean surface energy matched measurement; other magnets' are untested."}, "notes": ["The slab was started in the crystal's magnetic order, and no other was tried at the face.", "The surface stress is rough: in our test on one face of a metal, it went from 0.8 to 1.9 N/m with the mesh and the thickness.", "The moments are sizes, for each element's outermost atoms, however deep those lie. Each is within a sphere whose radius is about 0.4 of its atom's shortest bond, so a change in that bond at the face changes the value by that alone.", "The cut breaks 34.9 Pt–Pt (2.73 to 2.84 Å) and 10.0 Mn–Pt (2.75 Å) bonds per nm², for the two new faces together.", "The slab is bare and stoichiometric. A learned potential (PET-OMat) chose its cut and starting positions, from which r²SCAN relaxed it. A reconstruction may have been missed, and no other thickness was tried.", "The values leave out spin–orbit coupling.", "The remaining notes are on the crystal's structure and ground state.", "r²SCAN can give a metal moments that are too large, or that the real one lacks, and can choose the wrong order."], "values": {"surface_energy_J_per_m2": 1.72, "work_function_eV": 5.48, "tensile_surface_stress_averaged_over_directions_N_per_m": 4.2, "outer_atoms_move_out_from_slab_middle_A": {"Pt": -0.01, "Mn": 0.06}, "moment_within_spheres_of_topmost_atoms_μB": {"Mn": 4.24}, "their_moment_within_spheres_in_the_crystal_μB": {"Mn": 4.06}}, "structure": {"cell": {"a": 8.333, "c": 3.925}, "sites": [["Mn", "2a", 0, 0, 0], ["Pt", "8h", 0.3365, 0.3365, 0], ["Pt", "8i", 0.3299, 0, 0]], "relaxed_in": "r²SCAN", "starting_structure": "a calculated one, made by putting other elements into a structure from the Materials Project or the Crystallography Open Database and relaxing it with the learned potential PET-OMat", "slab": {"atoms": 45, "thickness_A": 11.3, "surface_cell": {"a": 8.33, "b": 8.33, "gamma": 60.0}}}, "ground_state": {"method": "r²SCAN", "program": "dft", "energy_above_hull_meV_per_atom": 0, "magnetic_order": "ferromagnetic"}, "run_times": {"this_property": ["The learned potential PET-OMat, first guess at the structure, which DFT may not use (9 atoms): 9 s on 4 vCPUs (AMD EPYC).", "The learned potential PET-OMat, screening and relaxations of candidate slabs, 3 runs (at most 96 atoms): from 30 s (1 face) to 2.9 min (12 faces) on 16 vCPUs, summing to 4.8 min.", "r²SCAN relaxation in a fixed cell (45 atoms, 25 k-points, spin-polarised, cell with vacuum, 4 steps): 4.6 min on 16 vCPUs (Intel Xeon).", "r²SCAN single point (45 atoms, 49 k-points, spin-polarised, cell with vacuum): 2.4 min on 16 vCPUs (AMD EPYC).", "r²SCAN single point, 2 runs (9 atoms, spin-polarised): 3.3 min (1,421 k-points) and 7.0 min (2,156 k-points) on 4 vCPUs (Intel Xeon Platinum 8259CL).", "r²SCAN relaxation in a fixed cell, 3 runs (spin-polarised, cell with vacuum): from 45 s (18 atoms, 60 k-points, 4 steps) to 7.3 min (54 atoms, 25 k-points, 6 steps) on 16 vCPUs (AMD EPYC), summing to 9.6 min.", "r²SCAN single point, 5 runs (spin-polarised): from 62 s (18 atoms, 196 k-points, cell with vacuum) to 4.5 min (54 atoms, 49 k-points, cell with vacuum) on 16 vCPUs (AMD EPYC), summing to 11 min.", "Together these used 9.4 vCPU-hours.", "These runs were for 4 cuts of its faces together."]}}